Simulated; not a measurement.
{"formula": "Ba3SrAu2", "space_group": "C2/m", "property": "Bader charges", "method": {"name": "r²SCAN+rVV10, with Bader's analysis of the density", "program": "our DFT code", "known_error": "In our tests on over 100 crystals, our DFT code's and VASP's mean charges of an element differed by 0.01 e in the median, and by about 0.3 e at most, in perchlorates, where our DFT code's match a calculation with all the electrons."}, "notes": ["Sites are numbered by element in the order of the structure's list, and are given only where an element's atoms differ by 0.05 e or more.", "A Bader charge is not an oxidation state: in a salt it's usually smaller, and in an alloy it also counts how the atoms share the space.", "Our own script averages the atoms' charges, and gives any maximum of the density on a bond between two like atoms of a non-metal or metalloid to those atoms.", "Electrons between the atoms, as in an electride, count as an atom's unless the density has a maximum there.", "The values leave out spin–orbit coupling."], "caution": "The crystal's structure or ground state is in some doubt; see the notes after the results.", "values": {"mean_charges_e": {"Ba": 0.87, "Sr": 0.88, "Au": -1.75}, "charges_of_unlike_sites_e": {"Ba1": 0.82, "Ba2": 0.92, "Ba3": 0.87, "Au1": -1.8, "Au2": -1.7}, "mean_basin_volumes_Å3": {"Ba": 45.1, "Sr": 40.9, "Au": 50.4}}, "structure": {"cell": {"a": 20.11, "b": 4.652, "c": 14.93, "beta": 127.53}, "sites": [["Ba", "4i", 0.0591, 0, 0.1892], ["Ba", "4i", 0.1863, 0, 0.559], ["Ba", "4i", 0.3089, 0, 0.9402], ["Sr", "4i", 0.442, 0, 0.3088], ["Au", "4i", 0.123, 0, 0.8684], ["Au", "4i", 0.3758, 0, 0.6257]], "relaxed_in": "r²SCAN+rVV10", "starting_structure": "a calculated one from the Alexandria database"}, "ground_state": {"method": "r²SCAN+rVV10", "program": "our DFT code", "energy_above_hull_meV_per_atom": 30, "magnetic_order": "ferromagnetic", "kind_of_order_is_decided_in_this_method": false}, "notes_on_the_results": {"notes": ["The remaining notes are on the crystal's structure and ground state.", "The magnetic order is undecided, since no order with opposed spins was tried. DFT often gives a metal weak moments that the real one lacks, so this one's may not be real."]}, "run_times": {"this_property": ["Our DFT code, r²SCAN+rVV10 single point with Bader charges (12 atoms, 192 k-points, spin-polarised): 17 min on 16 vCPUs (AMD EPYC)."]}}